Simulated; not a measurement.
{"formula": "Rb2PtS2", "space_group": "Immm", "property": "phonon spectrum", "method": {"name": "harmonic phonons by finite displacements in r²SCAN+rVV10", "program": "The DFT code for the forces and phonopy 4.13 for the interpolation, with our own scripts for the force constants and sums", "known_error": "In our tests of r²SCAN on insulators without moments, the highest optical frequency at Γ, without any longitudinal shift, was typically 1.3% from the measured one (91 crystals) and the entropy at 298 K 1.2% (62), with nine in ten within about 6 and 4%, but one soft polar mode was 30% too low."}, "notes": ["The force constants are from frozen waves at 12 distinct wavevectors, on a superlattice that is at least 14 Å across.", "The LO–TO splitting is from Born charges and ε∞ found by perturbation theory with r²SCAN.", "The sums over the modes are given whether or not the crystal survives to each temperature, and leave out anharmonicity and thermal expansion.", "An instability between the calculated wavevectors could be missed, as could a weak one to a uniform strain.", "The Debye temperature is that of a Debye spectrum with the same mean frequency, and can lie far from the usual one, which rests on the sound waves.", "The dispersion's lines are in the reciprocal axes of the conventional cell, and run from Γ up to the wave that doubles the primitive cell. A point with * is interpolated, which is least sure for the lowest branches, and can make a real mode imaginary. At ζ = 0 the longitudinal modes have their shift for that direction.", "Wavevectors q are in the reciprocal axes of the conventional cell.", "The values leave out spin–orbit coupling.", "The remaining notes are on the crystal's structure and ground state.", "The gap in r²SCAN+rVV10 is typically 20 to 30% too narrow, by our tests."], "caution": "The crystal's structure or ground state is in some doubt; see the notes after the results.", "structure": {"cell": {"a": 3.636, "b": 7.253, "c": 9.773}, "sites": [["Rb", "4i", 0, 0, 0.3083], ["Pt", "2b", 0, 0.5, 0.5], ["S", "4g", 0, 0.2106, 0]], "relaxed_in": "r²SCAN+rVV10", "starting_structure": "a measured one from the Crystallography Open Database"}, "values": {"has_imaginary_modes": false, "highest_frequency_cm-1": 356, "optical_frequencies_at_gamma_cm-1": [64, 66, 79, 80, 101, 102, 141, 198, 304, 306, 306, 353], "frequencies_at_zone_boundary_cm-1": {"q = (0, 0, 1)": [34, 45, 61, 61, 72, 72, 95, 95, 123, 125, 198, 303, 306, 306, 353], "q = (0, 1/2, 1/2)": [40, 48, 62, 64, 67, 68, 77, 100, 112, 142, 198, 304, 304, 313, 352], "q = (1/2, 0, 1/2)": [58, 69, 76, 81, 87, 100, 106, 108, 145, 177, 180, 288, 312, 312, 341], "q = (1/2, 1/2, 0)": [64, 67, 70, 87, 90, 101, 105, 111, 139, 176, 182, 291, 306, 316, 339]}, "dispersion_cm-1": {"(ζ, 0, 0)": {"ζ = 0": [0, 0, 0, 64, 66, 80, 86, 101, 102, 141, 198, 304, 306, 335, 353], "ζ = 1/4*": [34, 57, 72, 73, 84, 88, 96, 98, 128, 159, 175, 286, 316, 318, 354], "ζ = 1/2": [60, 66, 67, 87, 95, 100, 105, 108, 142, 177, 180, 288, 312, 312, 341], "ζ = 3/4*": [63, 66, 68, 83, 84, 86, 98, 101, 130, 155, 173, 286, 310, 318, 353], "ζ = 1": [34, 45, 61, 61, 72, 72, 95, 95, 123, 125, 198, 303, 306, 306, 353]}, "(0, ζ, 0)": {"ζ = 0": [0, 0, 0, 64, 66, 79, 101, 101, 102, 141, 198, 304, 305, 319, 353], "ζ = 1/4*": [20, 27, 36, 64, 68, 75, 91, 101, 109, 141, 197, 304, 305, 318, 352], "ζ = 1/2": [41, 48, 58, 63, 64, 70, 84, 97, 114, 138, 197, 304, 304, 314, 352], "ζ = 3/4*": [43, 53, 61, 61, 66, 67, 91, 94, 120, 131, 198, 303, 305, 309, 353], "ζ = 1": [34, 45, 61, 61, 72, 72, 95, 95, 123, 125, 198, 303, 306, 306, 353]}, "(0, 0, ζ)": {"ζ = 0": [0, 0, 0, 64, 66, 79, 80, 102, 121, 141, 214, 304, 305, 306, 353], "ζ = 1/4*": [12, 15, 28, 64, 67, 78, 81, 100, 121, 139, 212, 304, 306, 306, 353], "ζ = 1/2": [23, 28, 54, 63, 67, 76, 85, 95, 123, 135, 207, 304, 306, 306, 353], "ζ = 3/4*": [31, 39, 61, 64, 69, 73, 92, 93, 123, 129, 201, 303, 306, 306, 353], "ζ = 1": [34, 45, 61, 61, 72, 72, 95, 95, 123, 125, 198, 303, 306, 306, 353]}}, "density_of_states": {"bin_width_cm-1": 20, "percent_of_modes": [0, 2, 6, 21, 18, 9, 2, 6, 6, 3, 0, 0, 0, 0, 6, 12, 2, 6]}, "mean_frequency_cm-1": 157, "mean_frequency_by_element_cm-1": {"Rb": 83, "Pt": 116, "S": 250}, "debye_temperature_of_the_mean_frequency_K": 300, "widest_gap_cm-1": 71, "branch_groups": [{"branches": 11, "range_cm-1": [0, 214], "kinetic_energy_percent": {"Rb": 54, "Pt": 24, "S": 21}}, {"branches": 4, "range_cm-1": [285, 356], "kinetic_energy_percent": {"S": 92}}], "zero_point_energy_meV_per_atom": 29.1, "vibrational_free_energy_meV_per_atom": {"50 K": 28, "100 K": 22, "200 K": -1, "298 K": -36, "600 K": -184, "1000 K": -441}, "vibrational_entropy_J_per_K_mol_atoms": {"50 K": 6.2, "100 K": 15.6, "200 K": 29.1, "298 K": 38.2, "600 K": 55.0, "1000 K": 67.6}, "isochoric_heat_capacity_J_per_K_mol_atoms": {"50 K": 10.3, "100 K": 16.8, "200 K": 21.8, "298 K": 23.4, "600 K": 24.5, "1000 K": 24.8}, "isochoric_specific_heat_at_298_K_J_per_g_K": 0.272, "mean_on_site_force_constant_N_per_m": {"Rb": 38, "Pt": 220, "S": 134}, "rms_displacement_along_one_axis_at_298_K_Å": {"Rb": 0.129, "Pt": 0.09, "S": 0.106}, "rms_displacement_along_one_axis_at_0_K_Å": {"Rb": 0.051, "Pt": 0.033, "S": 0.053}, "rms_displacement_by_axis_at_298_K_Å": {"Rb": {"a": 0.123, "b": 0.14, "c": 0.122}, "Pt": {"a": 0.072, "b": 0.095, "c": 0.099}, "S": {"a": 0.088, "b": 0.094, "c": 0.131}}}, "ground_state": {"method": "r²SCAN+rVV10", "program": "dft", "energy_above_hull_meV_per_atom": 0, "magnetic_order": "none"}, "notes_on_the_results": {"notes": ["The optical frequencies at Γ are without the shift of the longitudinal modes, which takes none above the highest.", "The zone's boundary is listed only where a wave doubles the cell. The softest mode there has 50% of its kinetic energy on Pt, 33% on Rb and 17% on S, and moves the atoms mostly along a.", "The remaining notes are on the crystal's structure and ground state.", "Learned potentials relaxed some other structures of this formula and put them higher, and DFT didn't calculate them, so one may still be lower."]}, "run_times": {"this_property": ["r²SCAN+rVV10 single point, 7 runs (5 atoms, 256 k-points): 21 to 33 s each on 4 vCPUs (AMD EPYC), summing to 2.8 min.", "r²SCAN+rVV10 single point, 48 runs: from 9 s (10 atoms, 128 k-points) to 27 s (20 atoms, 64 k-points) on 16 vCPUs (AMD EPYC), summing to 13 min.", "r²SCAN DFPT permittivity and Born charges with their ground state (5 atoms, 135 k-points, further k-points of its own for the field's response): 39 s on 4 vCPUs (AMD EPYC).", "phonopy, phonon spectrum and thermal properties from given force constants (5 atoms): 2 s on 4 vCPUs (AMD EPYC).", "phonopy, phonon density of states from given force constants (5 atoms): 2 s on 4 vCPUs (AMD EPYC).", "phonopy, phonon dispersion from given force constants (5 atoms): 1 s on 4 vCPUs (AMD EPYC).", "Together these used 3.7 vCPU-hours."]}}